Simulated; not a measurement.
{"formula": "VMoCo6", "space_group": "P4/mmm", "property": "magnetocrystalline anisotropy and orbital moments", "method": {"name": "r²SCAN with spin–orbit coupling, in the projected form, by second variation, summed by tetrahedra, without the spins' canting", "program": "dft", "known_error": "On 20 ferromagnetic metals in our tests, given their measured structures and orders, it had the measured easy direction for 16 and the anisotropy constant within a factor of two for 10, but another order can reverse its sign. r²SCAN has no unique form for spins that can tilt. On 60 random magnets with small cells, in the DFT code but with smearing, older PAW data and coarser k-meshes, the spin–orbit part in its multicollinear form, which we trust less, differed from the projected form's by a median of 21%, and had the other sign for 6."}, "notes": ["The anisotropy field is 2K/M, the magnetic hardness is √(K/μ₀M²), and the bound on the energy product is for a coercivity as large as that field.", "The anisotropy is for 0 K, and includes the dipolar energy. We haven't tested the orbital moments against measurements.", "The remaining notes are on the crystal's structure and ground state.", "r²SCAN puts the magnetic metals Cr, Fe and Co too low in energy beside many of their compounds, so one that has been made can seem unstable, most of all where that element is among its competing phases.", "r²SCAN can give a metal moments that are too large, or that the real one lacks, and can choose the wrong order."], "values": {"anisotropy_constant_MJ_per_m3": 0.063, "anisotropy_energy_meV_per_magnetic_atom": 0.0049, "easy_axis": "c", "direction_is_clear_of_the_k_point_error": true, "anisotropy_field_T": 0.43, "magnetic_hardness_parameter": 0.77, "bound_on_the_energy_product_kJ_per_m3": 27, "spin_magnetisation_T": 0.37, "orbital_moments_μB": {"spins along c": {"V": -0.008, "Co1": 0.03, "Co2": 0.027}, "spins along a": {"V": -0.009, "Co1": 0.028, "Co2": 0.028}}}, "structure": {"cell": {"a": 4.998, "c": 3.532}, "sites": [["V", "1a", 0, 0, 0], ["Mo", "1c", 0.5, 0.5, 0], ["Co", "2f", 0, 0.5, 0], ["Co", "4k", 0.2471, 0.2471, 0.5]], "relaxed_in": "r²SCAN", "starting_structure": "a calculated one from the Alexandria database"}, "ground_state": {"method": "r²SCAN", "program": "dft", "energy_above_hull_meV_per_atom": 125, "magnetic_order": "ferrimagnetic"}, "notes_on_the_results": {"notes": ["In the calculated order, spins are opposed in all of the Co2–V pairs at 2.48 Å and in none of the Co1–Co2 pairs at 2.50 Å. An element's sites are numbered as they come in the structure. The real crystal's pattern can be another.", "Spin–orbit coupling is added to the collinear state by second variation. In r²SCAN the spin moments within atomic spheres are V −0.85, Mo −0.35, Co1 0.79, Co2 0.77 μB. The magnetic atoms are taken to be those of V, Co1 and Co2.", "The easy axis is c. Spins at right angles to it, along a, cost 0.0049 meV per magnetic atom more, so K = 0.063 MJ/m³, to within about 0.008 from the k-points and how they are summed.", "In meV per magnetic atom, the energy along a less that along c is made of +0.0035 from spin–orbit coupling in second variation with smearing, +0.0012 from removing the smearing and +0.0002 from the dipolar fields between the atoms (without a sample's shape). Half the change in each element's spin–orbit energy is V −0.0004, Mo +0.0003, Co +0.0037. That splits what two elements cause together equally between them, and would add up to the first part if second order were exact.", "Orbital moments are means over a site's atoms, projected on orthogonalised (Löwdin) atomic orbitals, in second variation, and positive where parallel to the atom's spin.", "The dipolar part is summed over the spin density of the run without spin–orbit coupling. It leaves out each atom's field on itself, taking an atom to be all the points that lie nearest to it.", "In its projected form, r²SCAN sees the spin density only along the direction that is being tested, so a tilt of the spins away from that direction has no exchange field. Symmetry lets the spins cant when they lie along some of these directions. The projected form leaves out the energy of that canting, which can exceed the whole anisotropy, and reverse its sign.", "The finest k-mesh has 3,456 points. The directions' energies are summed on it by tetrahedra, which have no smearing but converge more slowly with the k-mesh. The density, the spin and orbital moments and the elements' shares have a Gaussian smearing of 0.1 eV. The PAW data and the cutoff, of 561 eV, are the defaults of the DFT code."]}, "run_times": {"this_property": ["r²SCAN single point (8 atoms, 432 k-points, spin-polarised): 14 s on 4 vCPUs (Intel Xeon).", "NumPy and SciPy, dipolar sum over the spin density: 3 s on 4 vCPUs (Intel Xeon).", "r²SCAN single point with force-theorem magnetic anisotropy, continued from the converged state (8 atoms, 432 k-points, 3,456-point k-mesh for the non-self-consistent bands, spin-polarised): 2.3 min on 4 vCPUs (Intel Xeon).", "Together these used 10 vCPU-minutes."]}}